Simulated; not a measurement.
{"material": "NbPt₂ on 6H-SiC(0001)", "family": "contacts to silicon carbide", "design": {"semiconductor": "6H-SiC", "face": "(0001)", "contact": "NbPt2"}, "name": "NbPt₂ on 6H-SiC(0001)", "semiconductor": "6H-SiC", "semiconductor_face": "(0001)", "contact": "NbPt2", "contact_structure": "relaxed from COD 1523673", "contact_space_group": "Immm", "spin": "none, so any magnetic order is left out", "terminating_element": null, "segregated_element": null, "method": "Periodic cells of alternating semiconductor and contact, each with two interfaces and its own orientation of the contact, which takes the strain. The learned potential PET-MAD chose each cell's endings and arrangement. Our DFT code then relaxed all but the semiconductor's middle in r²SCAN (PAW, 480 eV). A barrier joins r²SCAN's Fermi level to the bulk's HSE06 band edges through the electrostatic potential in that middle, with spin–orbit coupling in the valence edge. It is the named face's, and the interface energy is the mean of that face's and the opposite one's. The interface energy is against the bulk semiconductor and the strained contact, whose strain energy is the learned potential's, at the chemical potentials given, which are in the middle of any range that is left free, and against the pure element for any added atoms. That with no reservoir has each cell at the potentials that favour it least, of those that the two crystals allow. A relaxation has settled once its forces are under 0.12 eV/Å and the next step promises under 0.03 eV, or once they are under 0.35 eV/Å and two steps have gained under 0.03 eV.", "check_against_measurements": {"summary": "This method failed its comparison with measurements on such contacts. Against 8 published barriers of cleanly laid or reacted contacts on bare 6H-SiC, it was 0.39 eV off (root mean square), and 0.18 eV too high on average. Seven more, on oxygen-covered 3C-SiC, were 0.71 eV too low. Over all 15, the difference between two contacts was 0.51 eV off, which is worse than the 0.41 eV of predicting none, and had the right sign in only 12 of 23 pairs that differ by 0.2 eV or more. Most compounds, and interface energies, are unchecked. The calculated gaps are 0.11 to 0.14 eV under the measured ones in Hara's thesis (Kyoto University). So these values are this method's, and aren't known to be a real contact's.", "properties": {}}, "notes": ["on this polar face the barrier is rough, as the potential's slope in the semiconductor's middle is followed in a straight line to the face", "every interface is clean and at 0 K; the search lets the outer 3 to 4 Å of each crystal mix, which for a reactive metal can take up most or all of the contact, as that may be only 11 Å thick", "the search is short and can miss the lowest arrangement, and the barriers have no image lowering or band bending", "the k-mesh is shifted to leave out the zone's centre, so states at a band's very edge aren't sampled; a negative barrier means that the Fermi level lies in the band, and its size is rough", "VASP supplied the band edges' small steps from the k-mesh to the true extrema, and the spin–orbit shift", "the search could add or remove outer atoms, so the element that meets the contact needn't be the one that usually ends this face"], "electron_barrier_eV": 1.34, "hole_barrier_eV": 1.57, "hse06_band_gap_eV": 2.91, "interface_energy_J_per_m2": 1.45, "interface_energy_with_no_reservoir_J_per_m2": 2.26, "values_are": "means over the cells", "cells_without_a_result": 0, "barrier_standard_error_eV": 0.14, "barrier_standard_error_is": "from the 0.27 eV by which such a contact's cells usually scatter", "chemical_potentials_against_the_elements_eV": {"Si": -0.36, "C": -0.36, "Nb": -1.16, "Pt": -0.58}, "cells": [{"contact_face": "(011)", "contact_strains_percent": [2.0, -2.5], "area_angstrom2": 65.6, "formula": "C64Nb15Pt39Si72", "electron_barrier_eV": 1.15, "hole_barrier_eV": 1.76, "interface_energy_J_per_m2": 1.8, "rough_electron_barrier_at_the_opposite_face_eV": 1.35, "k_mesh": [4, 4, 1], "largest_force_eV_per_angstrom": 0.057, "relaxation_settled": true, "thickest_mixed_layer_angstrom": 0.0, "contact_atoms": 54, "contact_atoms_over_3.6_angstrom_from_the_semiconductors": 35, "structure_from_the_learned_potential": {"lattice_angstrom": [[-6.153, 0.0, 0.0], [3.077, -10.658, 0.0], [-0.873, -3.364, 35.325]], "species": ["Nb", "Nb", "Nb", "Nb", "Nb", "Pt", "Pt", "Pt", "Pt", "Pt", "Pt", "Pt", "Pt", "Pt", "Pt", "Si", "Si", "Si", "Si", "Si", "Si", "Si", "Si", "C", "C", "C", "C", "C", "C", "C", "C", "Si", "Si", "Si", "Si", "Si", "Si", "Si", "Si", "C", "C", "C", "C", "C", "C", "C", "C", "Si", "Si", "Si", "Si", "Si", "Si", "Si", "Si", "C", "C", "C", "C", "C", "C", "C", "C", "Si", "Si", "Si", "Si", "Si", "Si", "Si", "Si", "C", "C", "C", "C", "C", "C", "C", "C", "Si", "Si", "Si", "Si", "Si", "Si", "Si", "Si", "C", "C", "C", "C", "C", "C", "C", "C", "Si", "Si", "Si", "Si", "Si", "Si", "Si", "Si", "C", "C", "C", "C", "C", "C", "C", "C", "Si", "Si", "Si", "Si", "Si", "Si", "Si", "Si", "C", "C", "C", "C", "C", "C", "C", "C", "Si", "Si", "Si", "Si", "Si", "Si", "Si", "Si", "C", "C", "C", "C", "C", "C", "C", "C", "Si", "Si", "Si", "Si", "Si", "Si", "Si", "Si", "Pt", "Pt", "Pt", "Pt", "Pt", "Pt", "Pt", "Pt", "Pt", "Nb", "Nb", "Nb", "Nb", "Nb", "Pt", "Pt", "Pt", "Pt", "Pt", "Pt", "Pt", "Pt", "Pt", "Pt", "Nb", "Nb", "Nb", "Nb", "Nb", "Pt", "Pt", "Pt", "Pt", "Pt", "Pt", "Pt", "Pt", "Pt", "Pt"], "cartesian_positions_angstrom": [[-3.723, -4.976, -13.666], [-1.391, -0.669, -13.599], [0.576, -2.851, -13.632], [-0.143, -9.175, -13.621], [-1.941, -7.083, -13.619], [-5.121, -0.398, -12.504], [-1.235, -4.593, -12.478], [0.551, -6.742, -12.424], [2.28, -8.911, -12.343], [-3.067, -2.474, -12.296], [-4.848, -4.23, -11.183], [-3.079, -6.196, -11.124], [0.158, -10.577, -11.107], [-1.436, -8.324, -11.087], [-0.522, -2.159, -11.033], [-2.779, -3.756, -10.039], [-4.964, -0.621, -9.955], [1.177, -6.311, -9.726], [-3.24, -9.032, -9.716], [0.445, -8.69, -9.689], [-1.269, -6.254, -9.662], [-0.361, -3.986, -9.61], [-1.306, -0.538, -9.622], [-3.062, -3.554, -8.031], [-4.648, -0.873, -7.987], [1.518, -6.207, -7.838], [0.044, -8.871, -7.843], [-3.062, -8.854, -7.814], [-0.035, -3.6, -7.824], [-1.534, -6.254, -7.807], [-1.532, -0.867, -7.819], [-4.618, -2.67, -7.372], [-3.082, -5.323, -7.289], [-0.023, -10.655, -7.276], [-1.562, -2.665, -7.265], [-1.518, -8.012, -7.214], [-3.064, -10.641, -7.208], [1.562, -7.976, -7.179], [-0.008, -5.354, -7.156], [-1.531, -7.999, -5.325], [-3.079, -5.319, -5.371], [-4.613, -2.663, -5.417], [1.546, -7.988, -5.307], [-0.002, -5.333, -5.298], [-1.553, -2.664, -5.363], [-3.091, -0.002, -5.366], [0.005, -0.003, -5.327], [-3.069, -8.883, -4.703], [1.545, -6.21, -4.704], [-0.0, -3.543, -4.733], [0.003, -8.886, -4.711], [-1.546, -6.217, -4.712], [-3.086, -3.549, -4.735], [-4.612, -0.898, -4.728], [-1.548, -0.889, -4.727], [-3.077, -8.882, -2.831], [1.538, -6.217, -2.831], [0.0, -3.553, -2.831], [0.0, -8.882, -2.831], [-1.538, -6.217, -2.831], [-3.077, -3.553, -2.831], [-4.615, -0.888, -2.831], [-1.538, -0.888, -2.831], [1.538, -9.77, -2.204], [0.0, -7.105, -2.204], [-1.538, -4.441, -2.204], [-1.538, -9.77, -2.204], [-3.077, -7.105, -2.204], [-4.615, -4.441, -2.204], [0.0, -1.776, -2.204], [-3.077, -1.776, -2.204], [1.538, -9.77, -0.317], [0.0, -7.105, -0.317], [-1.538, -4.441, -0.317], [-1.538, -9.77, -0.317], [-3.077, -7.105, -0.317], [-4.615, -4.441, -0.317], [0.0, -1.776, -0.317], [-3.077, -1.776, -0.317], [-1.538, -7.993, 0.314], [-3.077, -5.329, 0.314], [-4.615, -2.664, 0.314], [1.538, -7.993, 0.314], [0.0, -5.329, 0.314], [-1.538, -2.664, 0.314], [-3.077, 0.0, 0.314], [0.0, 0.0, 0.314], [-1.538, -7.993, 2.206], [-3.077, -5.329, 2.206], [-4.615, -2.664, 2.206], [1.538, -7.993, 2.206], [0.0, -5.329, 2.206], [-1.538, -2.664, 2.206], [-3.077, 0.0, 2.206], [0.0, 0.0, 2.206], [1.538, -9.77, 2.831], [0.0, -7.105, 2.831], [-1.538, -4.441, 2.831], [-1.538, -9.77, 2.831], [-3.077, -7.105, 2.831], [-4.615, -4.441, 2.831], [0.0, -1.776, 2.831], [-3.077, -1.776, 2.831], [1.539, -9.769, 4.721], [0.002, -7.105, 4.719], [-1.538, -4.44, 4.719], [-1.538, -9.77, 4.721], [-3.076, -7.105, 4.722], [-4.617, -4.44, 4.723], [-0.002, -1.775, 4.723], [-3.077, -1.775, 4.719], [-3.076, -8.882, 5.347], [1.538, -6.216, 5.348], [-0.003, -3.551, 5.351], [0.001, -8.882, 5.345], [-1.535, -6.216, 5.341], [-3.077, -3.551, 5.343], [-4.615, -0.889, 5.348], [-1.541, -0.887, 5.35], [-1.532, -6.215, 7.227], [-3.077, -3.553, 7.228], [0.0, -8.88, 7.235], [-4.615, -0.891, 7.238], [-3.073, -8.884, 7.242], [-1.547, -0.884, 7.244], [1.541, -6.216, 7.247], [-0.007, -3.548, 7.249], [1.538, -8.0, 7.856], [-3.06, -5.323, 7.856], [-1.531, -7.985, 7.863], [-0.006, -5.326, 7.865], [0.0, -0.011, 7.863], [-4.609, -2.669, 7.866], [-3.086, 0.007, 7.876], [-1.555, -2.658, 7.874], [-1.532, -7.979, 9.749], [-3.045, -5.327, 9.743], [-0.026, -10.641, 9.774], [-4.603, -2.685, 9.764], [1.521, -8.017, 9.771], [-1.581, -2.649, 9.778], [-0.004, -0.031, 9.77], [-0.028, -5.328, 9.781], [1.579, -6.2, 10.3], [-3.039, -8.886, 10.342], [-0.013, -3.52, 10.377], [-4.599, -0.914, 10.43], [-1.572, -0.87, 10.443], [-3.083, -3.584, 10.486], [-0.036, -8.879, 10.477], [-1.558, -6.237, 10.497], [2.087, -7.585, 12.282], [0.708, -5.161, 12.304], [-2.668, -9.943, 12.476], [-0.555, -2.699, 12.569], [-4.386, -1.631, 12.714], [-1.93, -0.297, 12.736], [-0.289, -8.588, 12.831], [-3.046, -3.98, 12.854], [-1.69, -6.279, 12.889], [-2.767, -8.356, 14.555], [1.496, -6.291, 14.572], [-0.965, -10.511, 14.588], [-0.461, -4.265, 14.622], [-2.299, -2.082, 14.614], [-0.318, -8.036, 15.643], [-2.217, -5.941, 15.686], [1.531, -10.208, 15.576], [-4.077, -3.852, 15.632], [0.256, -1.733, 15.565], [-2.189, -9.795, 16.885], [2.123, -7.684, 16.912], [-3.445, -1.267, 16.904], [0.259, -5.544, 16.948], [-1.603, -3.403, 16.936], [-3.435, -5.177, 18.12], [0.864, -3.036, 18.096], [-1.573, -7.314, 18.117], [-0.961, -0.915, 18.056], [0.283, -9.449, 18.07], [0.886, -6.952, 19.324], [-0.987, -4.811, 19.354], [-3.425, -9.087, 19.303], [-2.842, -2.681, 19.339], [-4.679, -0.551, 19.312], [-0.93, -8.683, 20.468], [-2.79, -6.525, 20.518], [-2.18, -0.154, 20.483], [-4.648, -4.416, 20.502], [-0.362, -2.267, 20.5]]}, "structure_relaxed_in_r2scan": {"lattice_angstrom": [[-6.153, 0.0, 0.0], [3.077, -10.658, 0.0], [-0.885, -3.404, 35.344]], "species": ["Nb", "Nb", "Nb", "Nb", "Nb", "Pt", "Pt", "Pt", "Pt", "Pt", "Pt", "Pt", "Pt", "Pt", "Pt", "Si", "Si", "Si", "Si", "Si", "Si", "Si", "Si", "C", "C", "C", "C", "C", "C", "C", "C", "Si", "Si", "Si", "Si", "Si", "Si", "Si", "Si", "C", "C", "C", "C", "C", "C", "C", "C", "Si", "Si", "Si", "Si", "Si", "Si", "Si", "Si", "C", "C", "C", "C", "C", "C", "C", "C", "Si", "Si", "Si", "Si", "Si", "Si", "Si", "Si", "C", "C", "C", "C", "C", "C", "C", "C", "Si", "Si", "Si", "Si", "Si", "Si", "Si", "Si", "C", "C", "C", "C", "C", "C", "C", "C", "Si", "Si", "Si", "Si", "Si", "Si", "Si", "Si", "C", "C", "C", "C", "C", "C", "C", "C", "Si", "Si", "Si", "Si", "Si", "Si", "Si", "Si", "C", "C", "C", "C", "C", "C", "C", "C", "Si", "Si", "Si", "Si", "Si", "Si", "Si", "Si", "C", "C", "C", "C", "C", "C", "C", "C", "Si", "Si", "Si", "Si", "Si", "Si", "Si", "Si", "Pt", "Pt", "Pt", "Pt", "Pt", "Pt", "Pt", "Pt", "Pt", "Nb", "Nb", "Nb", "Nb", "Nb", "Pt", "Pt", "Pt", "Pt", "Pt", "Pt", "Pt", "Pt", "Pt", "Pt", "Nb", "Nb", "Nb", "Nb", "Nb", "Pt", "Pt", "Pt", "Pt", "Pt", "Pt", "Pt", "Pt", "Pt", "Pt"], "cartesian_positions_angstrom": [[-3.691, -4.928, -13.689], [-1.366, -0.621, -13.602], [0.629, -2.801, -13.623], [-0.135, -9.109, -13.662], [-1.936, -7.013, -13.656], [-5.098, -0.334, -12.568], [-1.18, -4.549, -12.489], [0.592, -6.744, -12.439], [2.279, -8.921, -12.337], [-2.982, -2.447, -12.204], [-4.843, -4.225, -11.187], [-3.065, -6.143, -11.137], [0.128, -10.518, -11.083], [-1.456, -8.269, -11.098], [-0.394, -2.121, -11.05], [-2.802, -3.808, -10.017], [-4.931, -0.639, -9.93], [1.222, -6.352, -9.722], [-3.236, -9.033, -9.726], [0.401, -8.654, -9.66], [-1.281, -6.24, -9.659], [-0.38, -3.96, -9.627], [-1.295, -0.542, -9.65], [-3.069, -3.568, -8.025], [-4.645, -0.878, -7.982], [1.51, -6.219, -7.834], [0.032, -8.873, -7.825], [-3.073, -8.863, -7.82], [-0.036, -3.609, -7.836], [-1.538, -6.256, -7.805], [-1.53, -0.879, -7.839], [-4.622, -2.676, -7.371], [-3.089, -5.331, -7.282], [-0.018, -10.663, -7.278], [-1.562, -2.673, -7.272], [-1.531, -8.012, -7.212], [-3.067, -10.649, -7.211], [1.556, -7.983, -7.171], [-0.01, -5.355, -7.156], [-1.534, -7.998, -5.324], [-3.08, -5.319, -5.366], [-4.614, -2.663, -5.415], [1.546, -7.989, -5.303], [-0.002, -5.333, -5.298], [-1.552, -2.666, -5.367], [-3.088, -0.003, -5.366], [0.004, -0.003, -5.331], [-3.069, -8.885, -4.704], [1.544, -6.212, -4.705], [0.0, -3.544, -4.734], [0.0, -8.887, -4.712], [-1.546, -6.218, -4.712], [-3.087, -3.548, -4.736], [-4.613, -0.9, -4.73], [-1.547, -0.892, -4.729], [-3.077, -8.882, -2.831], [1.538, -6.217, -2.831], [0.0, -3.553, -2.831], [0.0, -8.882, -2.831], [-1.538, -6.217, -2.831], [-3.077, -3.553, -2.831], [-4.615, -0.888, -2.831], [-1.538, -0.888, -2.831], [1.538, -9.77, -2.204], [0.0, -7.105, -2.204], [-1.538, -4.441, -2.204], [-1.538, -9.77, -2.204], [-3.077, -7.105, -2.204], [-4.615, -4.441, -2.204], [0.0, -1.776, -2.204], [-3.077, -1.776, -2.204], [1.538, -9.77, -0.317], [0.0, -7.105, -0.317], [-1.538, -4.441, -0.317], [-1.538, -9.77, -0.317], [-3.077, -7.105, -0.317], [-4.615, -4.441, -0.317], [0.0, -1.776, -0.317], [-3.077, -1.776, -0.317], [-1.538, -7.993, 0.314], [-3.077, -5.329, 0.314], [-4.615, -2.664, 0.314], [1.538, -7.993, 0.314], [0.0, -5.329, 0.314], [-1.538, -2.664, 0.314], [-3.077, 0.0, 0.314], [0.0, 0.0, 0.314], [-1.538, -7.993, 2.206], [-3.077, -5.329, 2.206], [-4.615, -2.664, 2.206], [1.538, -7.993, 2.206], [0.0, -5.329, 2.206], [-1.538, -2.664, 2.206], [-3.077, 0.0, 2.206], [0.0, 0.0, 2.206], [1.538, -9.77, 2.831], [0.0, -7.105, 2.831], [-1.538, -4.441, 2.831], [-1.538, -9.77, 2.831], [-3.077, -7.105, 2.831], [-4.615, -4.441, 2.831], [0.0, -1.776, 2.831], [-3.077, -1.776, 2.831], [1.539, -9.769, 4.72], [0.002, -7.105, 4.718], [-1.538, -4.439, 4.717], [-1.538, -9.769, 4.72], [-3.077, -7.104, 4.723], [-4.618, -4.438, 4.723], [-0.003, -1.774, 4.722], [-3.078, -1.774, 4.719], [-3.076, -8.881, 5.348], [1.537, -6.213, 5.349], [-0.004, -3.548, 5.353], [0.001, -8.88, 5.345], [-1.535, -6.213, 5.342], [-3.076, -3.549, 5.343], [-4.616, -0.887, 5.348], [-1.541, -0.885, 5.352], [-1.531, -6.211, 7.226], [-3.076, -3.549, 7.225], [-0.001, -8.877, 7.233], [-4.617, -0.888, 7.235], [-3.074, -8.881, 7.24], [-1.548, -0.881, 7.245], [1.539, -6.211, 7.245], [-0.009, -3.544, 7.25], [1.536, -7.995, 7.856], [-3.061, -5.318, 7.859], [-1.532, -7.98, 7.863], [-0.006, -5.319, 7.871], [-0.001, -0.006, 7.866], [-4.608, -2.666, 7.866], [-3.089, 0.01, 7.881], [-1.558, -2.653, 7.884], [-1.541, -7.98, 9.743], [-3.057, -5.328, 9.738], [-0.041, -10.643, 9.772], [-4.612, -2.688, 9.757], [1.509, -8.017, 9.768], [-1.595, -2.649, 9.79], [-0.018, -0.032, 9.774], [-0.039, -5.326, 9.791], [1.57, -6.205, 10.309], [-3.05, -8.881, 10.334], [-0.021, -3.518, 10.379], [-4.614, -0.918, 10.427], [-1.595, -0.867, 10.448], [-3.101, -3.589, 10.491], [-0.052, -8.886, 10.475], [-1.574, -6.242, 10.49], [2.107, -7.589, 12.274], [0.714, -5.173, 12.301], [-2.644, -9.948, 12.428], [-0.552, -2.722, 12.562], [-4.38, -1.634, 12.696], [-1.894, -0.322, 12.752], [-0.24, -8.603, 12.825], [-3.051, -4.006, 12.862], [-1.672, -6.305, 12.875], [-2.76, -8.387, 14.538], [1.493, -6.3, 14.565], [-0.956, -10.515, 14.57], [-0.467, -4.279, 14.609], [-2.295, -2.106, 14.619], [-0.309, -8.011, 15.63], [-2.215, -5.921, 15.665], [1.524, -10.186, 15.592], [-4.082, -3.848, 15.644], [0.253, -1.718, 15.574], [-2.178, -9.803, 16.864], [2.128, -7.686, 16.897], [-3.44, -1.286, 16.908], [0.259, -5.558, 16.956], [-1.589, -3.428, 16.945], [-3.431, -5.187, 18.144], [0.873, -3.055, 18.118], [-1.588, -7.311, 18.133], [-0.961, -0.918, 18.064], [0.27, -9.44, 18.072], [0.9, -6.943, 19.324], [-0.97, -4.808, 19.368], [-3.421, -9.071, 19.283], [-2.829, -2.684, 19.344], [-4.669, -0.544, 19.298], [-0.918, -8.689, 20.48], [-2.772, -6.53, 20.556], [-2.17, -0.152, 20.475], [-4.619, -4.426, 20.528], [-0.352, -2.245, 20.495]]}}, {"contact_face": "(001)", "contact_strains_percent": [3.4, -5.1], "area_angstrom2": 65.6, "formula": "C63Nb18Pt45Si72", "electron_barrier_eV": 1.37, "hole_barrier_eV": 1.54, "interface_energy_J_per_m2": 1.43, "rough_electron_barrier_at_the_opposite_face_eV": 0.96, "k_mesh": [6, 2, 1], "largest_force_eV_per_angstrom": 0.104, "relaxation_settled": true, "thickest_mixed_layer_angstrom": 0.0, "contact_atoms": 63, "contact_atoms_over_3.6_angstrom_from_the_semiconductors": 44, "structure_from_the_learned_potential": {"lattice_angstrom": [[0.0, 5.329, 0.0], [-12.307, 0.0, 0.0], [-3.032, 1.785, 37.433]], "species": ["Nb", "Nb", "Nb", "Nb", "Nb", "Nb", "Pt", "Pt", "Pt", "Pt", "Pt", "Pt", "Pt", "Pt", "Pt", "Pt", "Pt", "Pt", "Pt", "Si", "Si", "Si", "Si", "Si", "Si", "Si", "Si", "C", "C", "C", "C", "C", "C", "C", "C", "Si", "Si", "Si", "Si", "Si", "Si", "Si", "Si", "C", "C", "C", "C", "C", "C", "C", "C", "Si", "Si", "Si", "Si", "Si", "Si", "Si", "Si", "C", "C", "C", "C", "C", "C", "C", "C", "Si", "Si", "Si", "Si", "Si", "Si", "Si", "Si", "C", "C", "C", "C", "C", "C", "C", "C", "Si", "Si", "Si", "Si", "Si", "Si", "Si", "Si", "C", "C", "C", "C", "C", "C", "C", "C", "Si", "Si", "Si", "Si", "Si", "Si", "Si", "Si", "C", "C", "C", "C", "C", "C", "C", "C", "Si", "Si", "Si", "Si", "Si", "Si", "Si", "Si", "C", "C", "C", "C", "C", "C", "C", "C", "Si", "Si", "Si", "Si", "Si", "Si", "Si", "Si", "C", "C", "C", "C", "C", "C", "C", "Si", "Si", "Si", "Si", "Si", "Si", "Si", "Si", "Pt", "Pt", "Pt", "Pt", "Pt", "Pt", "Pt", "Pt", "Nb", "Nb", "Nb", "Nb", "Nb", "Nb", "Pt", "Pt", "Pt", "Pt", "Pt", "Pt", "Pt", "Pt", "Pt", "Pt", "Pt", "Pt", "Nb", "Nb", "Nb", "Nb", "Nb", "Nb", "Pt", "Pt", "Pt", "Pt", "Pt", "Pt", "Pt", "Pt", "Pt", "Pt", "Pt", "Pt"], "cartesian_positions_angstrom": [[-2.735, 0.88, -14.607], [-10.927, 3.561, -14.58], [-6.864, 0.874, -14.529], [-6.83, 3.539, -14.521], [-2.708, 3.545, -14.534], [-10.918, 0.895, -14.5], [-4.766, 4.831, -13.31], [-0.683, 2.244, -13.234], [-0.66, 4.917, -13.204], [-4.764, 2.186, -13.16], [-8.895, 2.234, -13.146], [-8.882, 4.883, -13.124], [-6.593, 3.627, -11.424], [-2.91, 3.628, -11.423], [-10.62, 0.912, -11.21], [-7.618, 0.968, -11.055], [-12.006, 3.568, -11.064], [-1.768, 1.003, -11.046], [-4.718, 0.566, -10.965], [-1.429, 4.45, -9.803], [-9.19, 2.058, -9.765], [-12.279, 1.704, -9.78], [-8.015, 4.392, -9.737], [-4.697, 4.026, -9.711], [-3.361, 1.944, -9.704], [-6.028, 1.969, -9.695], [-10.414, 4.408, -9.697], [-1.529, 4.424, -7.925], [-12.3, 1.761, -7.904], [-9.228, 1.794, -7.883], [-7.696, 4.446, -7.868], [-4.624, 4.408, -7.847], [-3.104, 1.785, -7.849], [-10.743, 4.451, -7.847], [-6.162, 1.793, -7.829], [-3.084, 5.318, -7.274], [-6.156, -0.0, -7.254], [-1.542, 2.651, -7.265], [-12.296, 5.318, -7.256], [-10.764, 2.667, -7.241], [-9.218, 0.021, -7.218], [-7.697, 2.678, -7.218], [-4.628, 2.66, -7.166], [-9.228, 0.011, -5.336], [-10.774, 2.664, -5.351], [-6.155, 5.328, -5.353], [-7.696, 2.669, -5.336], [-3.073, 5.323, -5.369], [-4.618, 2.66, -5.305], [-0.003, -0.003, -5.363], [-1.537, 2.661, -5.369], [-10.768, 4.443, -4.718], [-0.002, 1.774, -4.72], [-7.691, 4.446, -4.712], [-9.232, 1.782, -4.709], [-4.615, 4.444, -4.714], [-6.159, 1.772, -4.706], [-1.539, 4.437, -4.724], [-3.073, 1.77, -4.716], [-10.768, 4.441, -2.831], [0.0, 1.776, -2.831], [-7.692, 4.441, -2.831], [-9.23, 1.776, -2.831], [-4.615, 4.441, -2.831], [-6.153, 1.776, -2.831], [-1.538, 4.441, -2.831], [-3.077, 1.776, -2.831], [0.0, 3.553, -2.204], [-1.538, 0.888, -2.204], [-9.23, 3.553, -2.204], [-10.768, 0.888, -2.204], [-6.153, 3.553, -2.204], [-7.692, 0.888, -2.204], [-3.077, 3.553, -2.204], [-4.615, 0.888, -2.204], [0.0, 3.553, -0.317], [-1.538, 0.888, -0.317], [-9.23, 3.553, -0.317], [-10.768, 0.888, -0.317], [-6.153, 3.553, -0.317], [-7.692, 0.888, -0.317], [-3.077, 3.553, -0.317], [-4.615, 0.888, -0.317], [-9.23, 0.0, 0.314], [-10.768, 2.664, 0.314], [-6.153, 5.329, 0.314], [-7.692, 2.664, 0.314], [-3.077, 5.329, 0.314], [-4.615, 2.664, 0.314], [0.0, 0.0, 0.314], [-1.538, 2.664, 0.314], [-9.23, 0.0, 2.206], [-10.768, 2.664, 2.206], [-6.153, 5.329, 2.206], [-7.692, 2.664, 2.206], [-3.077, 5.329, 2.206], [-4.615, 2.664, 2.206], [0.0, 0.0, 2.206], [-1.538, 2.664, 2.206], [0.0, 3.553, 2.831], [-1.538, 0.888, 2.831], [-9.23, 3.553, 2.831], [-10.768, 0.888, 2.831], [-6.153, 3.553, 2.831], [-7.692, 0.888, 2.831], [-3.077, 3.553, 2.831], [-4.615, 0.888, 2.831], [0.005, 3.556, 4.72], [-1.532, 0.907, 4.712], [-9.232, 3.539, 4.73], [-10.773, 0.88, 4.738], [-6.159, 3.55, 4.722], [-7.697, 0.881, 4.727], [-3.074, 3.561, 4.709], [-4.61, 0.893, 4.722], [-10.763, 4.428, 5.367], [0.001, 1.789, 5.364], [-7.702, 4.432, 5.354], [-9.238, 1.76, 5.37], [-4.617, 4.439, 5.328], [-6.156, 1.77, 5.343], [-1.533, 4.458, 5.305], [-3.066, 1.792, 5.338], [-1.533, 4.507, 7.162], [-4.612, 4.432, 7.212], [-6.154, 1.754, 7.236], [-7.709, 4.418, 7.252], [-3.056, 1.811, 7.24], [-9.24, 1.739, 7.274], [-10.765, 4.413, 7.271], [-12.31, 1.806, 7.286], [-1.536, 2.766, 7.86], [-3.081, 0.024, 7.811], [-7.706, 2.636, 7.861], [-6.157, 5.287, 7.842], [-4.606, 2.653, 7.841], [-12.293, 0.013, 7.849], [-9.246, 5.291, 7.941], [-10.758, 2.636, 7.946], [-3.067, 5.228, 9.689], [-6.17, 5.195, 9.706], [-12.317, 5.215, 9.728], [-7.707, 2.588, 9.754], [-4.601, 2.563, 9.737], [-10.738, 2.535, 9.87], [-9.279, 5.216, 9.88], [-1.538, 4.167, 9.993], [-6.171, 1.705, 10.218], [-4.528, 4.3, 10.411], [-7.723, 4.33, 10.475], [-9.159, 1.658, 10.552], [-10.855, 4.299, 10.555], [-3.302, 1.507, 10.618], [-12.13, 1.518, 10.625], [-1.582, 2.625, 11.653], [-5.88, 0.22, 11.955], [-8.226, 1.42, 12.769], [-11.692, 4.041, 12.834], [-3.762, 3.998, 12.865], [-7.926, 4.053, 12.902], [-11.814, 1.346, 12.966], [-3.654, 1.335, 12.962], [-5.814, 2.64, 14.251], [-1.626, 0.008, 14.3], [-1.629, 2.682, 14.388], [-9.856, 0.028, 14.42], [-9.895, 2.704, 14.427], [-5.762, 5.31, 14.507], [-7.812, 1.35, 15.711], [-3.7, 1.335, 15.738], [-11.918, 1.348, 15.765], [-7.822, 4.0, 15.744], [-3.7, 3.99, 15.714], [-11.929, 4.023, 15.73], [-5.762, 0.009, 17.265], [-1.67, 0.008, 17.184], [-9.861, 0.008, 17.217], [-5.757, 2.675, 17.167], [-1.656, 2.672, 17.234], [-9.872, 2.673, 17.226], [-3.707, 4.001, 18.614], [-11.918, 4.003, 18.634], [-7.815, 4.001, 18.64], [-3.706, 1.34, 18.624], [-11.918, 1.337, 18.639], [-7.815, 1.34, 18.619], [-5.759, 0.005, 20.043], [-1.655, 0.008, 20.021], [-9.872, 0.005, 20.028], [-5.76, 2.671, 20.01], [-1.652, 2.672, 20.042], [-9.871, 2.671, 20.043], [-3.698, 4.004, 21.448], [-11.917, 4.008, 21.483], [-7.823, 3.998, 21.481], [-3.701, 1.343, 21.46], [-11.917, 1.336, 21.49], [-7.822, 1.334, 21.427]]}, "structure_relaxed_in_r2scan": {"lattice_angstrom": [[0.0, 5.329, 0.0], [-12.307, 0.0, 0.0], [-3.014, 1.791, 37.401]], "species": ["Nb", "Nb", "Nb", "Nb", "Nb", "Nb", "Pt", "Pt", "Pt", "Pt", "Pt", "Pt", "Pt", "Pt", "Pt", "Pt", "Pt", "Pt", "Pt", "Si", "Si", "Si", "Si", "Si", "Si", "Si", "Si", "C", "C", "C", "C", "C", "C", "C", "C", "Si", "Si", "Si", "Si", "Si", "Si", "Si", "Si", "C", "C", "C", "C", "C", "C", "C", "C", "Si", "Si", "Si", "Si", "Si", "Si", "Si", "Si", "C", "C", "C", "C", "C", "C", "C", "C", "Si", "Si", "Si", "Si", "Si", "Si", "Si", "Si", "C", "C", "C", "C", "C", "C", "C", "C", "Si", "Si", "Si", "Si", "Si", "Si", "Si", "Si", "C", "C", "C", "C", "C", "C", "C", "C", "Si", "Si", "Si", "Si", "Si", "Si", "Si", "Si", "C", "C", "C", "C", "C", "C", "C", "C", "Si", "Si", "Si", "Si", "Si", "Si", "Si", "Si", "C", "C", "C", "C", "C", "C", "C", "C", "Si", "Si", "Si", "Si", "Si", "Si", "Si", "Si", "C", "C", "C", "C", "C", "C", "C", "Si", "Si", "Si", "Si", "Si", "Si", "Si", "Si", "Pt", "Pt", "Pt", "Pt", "Pt", "Pt", "Pt", "Pt", "Nb", "Nb", "Nb", "Nb", "Nb", "Nb", "Pt", "Pt", "Pt", "Pt", "Pt", "Pt", "Pt", "Pt", "Pt", "Pt", "Pt", "Pt", "Nb", "Nb", "Nb", "Nb", "Nb", "Nb", "Pt", "Pt", "Pt", "Pt", "Pt", "Pt", "Pt", "Pt", "Pt", "Pt", "Pt", "Pt"], "cartesian_positions_angstrom": [[-2.75, 0.868, -14.62], [-10.945, 3.552, -14.568], [-6.881, 0.867, -14.525], [-6.833, 3.528, -14.49], [-2.724, 3.531, -14.501], [-10.94, 0.887, -14.47], [-4.777, 4.846, -13.3], [-0.694, 2.245, -13.223], [-0.683, 4.914, -13.192], [-4.78, 2.201, -13.136], [-8.926, 2.234, -13.155], [-8.896, 4.878, -13.116], [-6.589, 3.604, -11.425], [-2.937, 3.609, -11.414], [-10.608, 0.922, -11.229], [-7.565, 0.983, -11.077], [-11.961, 3.551, -11.076], [-1.777, 0.994, -11.045], [-4.722, 0.565, -10.971], [-1.409, 4.426, -9.827], [-9.176, 2.009, -9.77], [-12.288, 1.698, -9.793], [-8.026, 4.408, -9.755], [-4.682, 4.03, -9.712], [-3.352, 1.931, -9.696], [-5.99, 1.982, -9.68], [-10.438, 4.468, -9.692], [-1.526, 4.425, -7.933], [-12.297, 1.765, -7.906], [-9.226, 1.797, -7.877], [-7.698, 4.445, -7.877], [-4.622, 4.412, -7.849], [-3.103, 1.788, -7.843], [-10.738, 4.456, -7.839], [-6.161, 1.799, -7.822], [-3.079, 5.321, -7.281], [-6.157, 0.003, -7.265], [-1.538, 2.655, -7.27], [-12.297, 5.322, -7.263], [-10.766, 2.67, -7.244], [-9.215, 0.023, -7.217], [-7.696, 2.68, -7.216], [-4.624, 2.664, -7.163], [-9.226, 0.013, -5.332], [-10.77, 2.664, -5.349], [-6.154, 5.329, -5.355], [-7.698, 2.672, -5.33], [-3.072, 5.323, -5.367], [-4.616, 2.66, -5.299], [-0.002, -0.002, -5.361], [-1.534, 2.664, -5.365], [-10.769, 4.443, -4.722], [-0.002, 1.775, -4.725], [-7.689, 4.448, -4.714], [-9.232, 1.783, -4.71], [-4.614, 4.444, -4.719], [-6.16, 1.773, -4.711], [-1.538, 4.438, -4.728], [-3.069, 1.769, -4.72], [-10.768, 4.441, -2.831], [0.0, 1.776, -2.831], [-7.692, 4.441, -2.831], [-9.23, 1.776, -2.831], [-4.615, 4.441, -2.831], [-6.153, 1.776, -2.831], [-1.538, 4.441, -2.831], [-3.077, 1.776, -2.831], [0.0, 3.553, -2.204], [-1.538, 0.888, -2.204], [-9.23, 3.553, -2.204], [-10.768, 0.888, -2.204], [-6.153, 3.553, -2.204], [-7.692, 0.888, -2.204], [-3.077, 3.553, -2.204], [-4.615, 0.888, -2.204], [0.0, 3.553, -0.317], [-1.538, 0.888, -0.317], [-9.23, 3.553, -0.317], [-10.768, 0.888, -0.317], [-6.153, 3.553, -0.317], [-7.692, 0.888, -0.317], [-3.077, 3.553, -0.317], [-4.615, 0.888, -0.317], [-9.23, 0.0, 0.314], [-10.768, 2.664, 0.314], [-6.153, 5.329, 0.314], [-7.692, 2.664, 0.314], [-3.077, 5.329, 0.314], [-4.615, 2.664, 0.314], [0.0, 0.0, 0.314], [-1.538, 2.664, 0.314], [-9.23, 0.0, 2.206], [-10.768, 2.664, 2.206], [-6.153, 5.329, 2.206], [-7.692, 2.664, 2.206], [-3.077, 5.329, 2.206], [-4.615, 2.664, 2.206], [0.0, 0.0, 2.206], [-1.538, 2.664, 2.206], [0.0, 3.553, 2.831], [-1.538, 0.888, 2.831], [-9.23, 3.553, 2.831], [-10.768, 0.888, 2.831], [-6.153, 3.553, 2.831], [-7.692, 0.888, 2.831], [-3.077, 3.553, 2.831], [-4.615, 0.888, 2.831], [0.004, 3.559, 4.713], [-1.533, 0.912, 4.701], [-9.232, 3.542, 4.724], [-10.774, 0.886, 4.732], [-6.158, 3.55, 4.717], [-7.697, 0.882, 4.72], [-3.077, 3.563, 4.706], [-4.612, 0.893, 4.719], [-10.765, 4.433, 5.365], [-0.002, 1.794, 5.363], [-7.7, 4.435, 5.355], [-9.236, 1.764, 5.368], [-4.618, 4.441, 5.337], [-6.157, 1.77, 5.346], [-1.535, 4.467, 5.304], [-3.066, 1.793, 5.341], [-1.537, 4.524, 7.146], [-4.614, 4.438, 7.214], [-6.154, 1.755, 7.233], [-7.706, 4.422, 7.246], [-3.063, 1.814, 7.237], [-9.239, 1.747, 7.263], [-10.769, 4.42, 7.257], [-12.311, 1.814, 7.27], [-1.538, 2.79, 7.856], [-3.083, 0.032, 7.826], [-7.703, 2.64, 7.863], [-6.155, 5.29, 7.855], [-4.609, 2.656, 7.855], [-12.298, 0.025, 7.851], [-9.248, 5.294, 7.933], [-10.76, 2.639, 7.94], [-3.068, 5.224, 9.698], [-6.178, 5.185, 9.73], [-12.332, 5.216, 9.719], [-7.709, 2.588, 9.745], [-4.611, 2.555, 9.742], [-10.744, 2.53, 9.853], [-9.282, 5.209, 9.854], [-1.543, 4.144, 9.995], [-6.182, 1.704, 10.239], [-4.535, 4.294, 10.437], [-7.736, 4.328, 10.48], [-9.165, 1.645, 10.531], [-10.854, 4.297, 10.54], [-3.329, 1.498, 10.666], [-12.123, 1.518, 10.657], [-1.578, 2.641, 11.699], [-5.871, 0.272, 12.012], [-8.279, 1.406, 12.741], [-11.654, 4.017, 12.822], [-3.787, 3.984, 12.867], [-7.895, 4.033, 12.896], [-11.823, 1.306, 12.983], [-3.609, 1.312, 12.999], [-5.755, 2.616, 14.273], [-1.636, -0.016, 14.342], [-1.628, 2.655, 14.439], [-9.827, 0.013, 14.419], [-9.917, 2.689, 14.424], [-5.76, 5.293, 14.546], [-7.803, 1.335, 15.7], [-3.696, 1.318, 15.763], [-11.912, 1.332, 15.782], [-7.812, 3.982, 15.741], [-3.701, 3.979, 15.725], [-11.917, 4.007, 15.737], [-5.759, -0.011, 17.278], [-1.666, -0.013, 17.184], [-9.85, -0.005, 17.211], [-5.748, 2.653, 17.165], [-1.649, 2.653, 17.25], [-9.86, 2.661, 17.218], [-3.702, 3.991, 18.619], [-11.911, 3.992, 18.632], [-7.811, 3.992, 18.642], [-3.701, 1.33, 18.638], [-11.907, 1.326, 18.643], [-7.81, 1.33, 18.603], [-5.757, -0.005, 20.051], [-1.65, -0.006, 20.014], [-9.865, -0.004, 20.023], [-5.759, 2.659, 19.996], [-1.641, 2.66, 20.042], [-9.87, 2.66, 20.031], [-3.696, 3.993, 21.42], [-11.906, 4.003, 21.459], [-7.822, 3.99, 21.461], [-3.697, 1.331, 21.438], [-11.907, 1.327, 21.471], [-7.821, 1.329, 21.396]]}}, {"contact_face": "(013)", "contact_strains_percent": [-3.4, -3.7], "area_angstrom2": 57.4, "formula": "C63Nb16Pt35Si71", "electron_barrier_eV": 1.49, "hole_barrier_eV": 1.41, "interface_energy_J_per_m2": 1.38, "rough_electron_barrier_at_the_opposite_face_eV": 0.46, "k_mesh": [4, 4, 1], "largest_force_eV_per_angstrom": 0.067, "relaxation_settled": true, "thickest_mixed_layer_angstrom": 0.8, "contact_atoms": 51, "contact_atoms_over_3.6_angstrom_from_the_semiconductors": 32, "structure_from_the_learned_potential": {"lattice_angstrom": [[-1.538, 7.993, 0.0], [-6.153, -5.329, 0.0], [-2.342, -1.499, 38.64]], "species": ["Pt", "Pt", "Pt", "Nb", "Nb", "Nb", "Pt", "Pt", "Pt", "Nb", "Nb", "Pt", "Pt", "Pt", "Pt", "Pt", "Si", "Si", "Si", "Si", "Si", "Si", "Si", "C", "C", "C", "C", "C", "C", "C", "Si", "Si", "Si", "Si", "Si", "Si", "Si", "C", "C", "C", "C", "C", "C", "C", "Si", "Si", "Si", "Si", "Si", "Si", "Si", "C", "C", "C", "C", "C", "C", "C", "Si", "Si", "Si", "Si", "Si", "Si", "Si", "C", "C", "C", "C", "C", "C", "C", "Si", "Si", "Si", "Si", "Si", "Si", "Si", "C", "C", "C", "C", "C", "C", "C", "Si", "Si", "Si", "Si", "Si", "Si", "Si", "C", "C", "C", "C", "C", "C", "C", "Si", "Si", "Si", "Si", "Si", "Si", "Si", "C", "C", "C", "C", "C", "C", "C", "Si", "Si", "Si", "Si", "Si", "Si", "Si", "C", "C", "C", "C", "C", "C", "C", "Si", "Si", "Si", "Si", "Si", "Si", "Si", "C", "C", "C", "C", "C", "C", "C", "Si", "Si", "Si", "Si", "Si", "Si", "Si", "Pt", "Pt", "Pt", "Pt", "Pt", "Pt", "Nb", "Nb", "Si", "Nb", "Pt", "Nb", "Pt", "Nb", "Pt", "Pt", "Pt", "Pt", "Pt", "Pt", "Pt", "Nb", "Nb", "Nb", "Pt", "Pt", "Pt", "Pt", "Pt", "Pt", "Nb", "Nb", "Nb", "Pt", "Pt", "Pt"], "cartesian_positions_angstrom": [[-0.604, 2.416, -16.464], [-2.282, -1.937, -16.438], [-1.682, 7.756, -16.376], [-5.318, 1.524, -16.371], [-5.797, 4.182, -16.372], [-4.785, -1.097, -16.374], [-1.19, 5.086, -16.296], [-2.765, 0.711, -16.279], [-3.289, 3.35, -16.222], [-2.998, 5.234, -14.132], [-1.688, 2.568, -14.102], [-4.594, 2.708, -13.801], [-6.225, -0.02, -13.771], [-4.639, -2.524, -13.794], [-7.662, 2.687, -13.681], [-3.054, -0.069, -13.698], [-4.62, 0.898, -12.309], [-6.11, 3.661, -12.282], [-6.335, -1.852, -12.271], [-2.942, -1.911, -12.237], [-1.648, 6.191, -12.227], [-1.538, 0.951, -12.213], [-2.996, 3.607, -12.202], [-4.612, 0.891, -10.437], [-6.145, 3.565, -10.412], [-6.167, -1.776, -10.401], [-3.07, -1.786, -10.382], [-1.536, 6.219, -10.37], [-1.539, 0.875, -10.364], [-3.077, 3.55, -10.347], [-4.619, -0.891, -9.785], [-6.147, 1.783, -9.775], [-6.151, -3.552, -9.754], [-3.081, 1.769, -9.747], [-4.616, 4.439, -9.732], [-1.539, -0.894, -9.73], [-1.537, 4.442, -9.728], [-4.618, -0.886, -7.898], [-6.149, 1.779, -7.892], [-6.151, -3.553, -7.879], [-3.081, 1.771, -7.874], [-4.618, 4.44, -7.864], [-1.539, -0.892, -7.863], [-1.538, 4.44, -7.862], [-6.15, 0.002, -7.235], [-4.618, -2.661, -7.232], [-7.689, 2.664, -7.233], [-3.081, -0.004, -7.23], [-1.539, 2.66, -7.229], [-4.616, 2.663, -7.228], [-3.078, 5.327, -7.22], [-4.617, -2.662, -5.348], [-6.153, 0.001, -5.35], [-3.079, -0.001, -5.347], [-4.617, 2.664, -5.345], [0.001, -0.001, -5.348], [-1.54, 2.662, -5.347], [-3.078, 5.328, -5.341], [-6.153, -3.553, -4.714], [-1.538, 4.44, -4.714], [-4.616, -0.888, -4.713], [-6.154, 1.776, -4.713], [-1.539, -0.888, -4.714], [-3.078, 1.775, -4.713], [-4.617, 4.441, -4.713], [-6.153, -3.553, -2.831], [-1.538, 4.441, -2.831], [-4.615, -0.888, -2.831], [-6.153, 1.776, -2.831], [-1.538, -0.888, -2.831], [-3.077, 1.776, -2.831], [-4.615, 4.441, -2.831], [-1.538, 0.888, -2.204], [-3.077, 3.553, -2.204], [-6.153, -1.776, -2.204], [-1.538, 6.217, -2.204], [-3.077, -1.776, -2.204], [-4.615, 0.888, -2.204], [-6.153, 3.553, -2.204], [-1.538, 0.888, -0.317], [-3.077, 3.553, -0.317], [-6.153, -1.776, -0.317], [-1.538, 6.217, -0.317], [-3.077, -1.776, -0.317], [-4.615, 0.888, -0.317], [-6.153, 3.553, -0.317], [-4.615, -2.664, 0.314], [-6.153, 0.0, 0.314], [-3.077, 0.0, 0.314], [-4.615, 2.664, 0.314], [0.0, 0.0, 0.314], [-1.538, 2.664, 0.314], [-3.077, 5.329, 0.314], [-4.615, -2.664, 2.206], [-6.153, 0.0, 2.206], [-3.077, 0.0, 2.206], [-4.615, 2.664, 2.206], [0.0, 0.0, 2.206], [-1.538, 2.664, 2.206], [-3.077, 5.329, 2.206], [-1.538, 0.888, 2.831], [-3.077, 3.553, 2.831], [-6.153, -1.776, 2.831], [-1.538, 6.217, 2.831], [-3.077, -1.776, 2.831], [-4.615, 0.888, 2.831], [-6.153, 3.553, 2.831], [-1.538, 0.89, 4.714], [-3.075, 3.558, 4.722], [-6.152, -1.775, 4.722], [-1.538, 6.219, 4.717], [-3.082, -1.775, 4.722], [-4.615, 0.886, 4.719], [-6.152, 3.548, 4.72], [-6.151, -3.553, 5.344], [-1.532, 4.448, 5.352], [-4.619, -0.886, 5.362], [-6.152, 1.769, 5.352], [-1.541, -0.887, 5.34], [-3.078, 1.777, 5.339], [-4.619, 4.442, 5.349], [-3.08, 1.778, 7.217], [-1.54, -0.888, 7.219], [-6.155, -3.552, 7.227], [-4.624, 4.446, 7.235], [-1.53, 4.454, 7.247], [-6.148, 1.767, 7.246], [-4.618, -0.884, 7.27], [-1.548, 2.667, 7.838], [-7.692, 2.659, 7.847], [-4.61, 2.668, 7.86], [-3.084, 5.333, 7.859], [-3.062, 0.008, 7.865], [-4.625, -2.669, 7.886], [-6.151, 0.006, 7.92], [-1.57, 2.665, 9.707], [-7.69, 2.649, 9.722], [-3.092, 5.325, 9.736], [-4.606, 2.669, 9.746], [-3.033, 0.006, 9.757], [-4.651, -2.677, 9.802], [-6.15, -0.003, 9.905], [-6.232, -3.586, 10.364], [-4.541, -0.895, 10.42], [-4.614, 4.439, 10.423], [-3.075, 1.776, 10.435], [-1.597, 4.406, 10.423], [-1.508, -0.913, 10.438], [-6.145, 1.831, 10.442], [-0.984, 1.545, 12.571], [-3.696, -0.73, 12.682], [-2.49, 6.788, 12.726], [-3.792, 2.0, 12.75], [-1.834, 4.069, 12.728], [-4.511, 4.686, 12.776], [-6.06, 0.369, 12.852], [-6.425, 2.984, 12.978], [-5.387, -2.307, 13.304], [-2.9, 0.921, 15.129], [-5.442, 1.826, 15.164], [-2.422, -1.707, 15.19], [-1.429, 5.424, 15.181], [-3.433, 3.602, 15.234], [-0.912, 2.741, 15.218], [-0.367, 0.071, 15.213], [-4.978, -0.804, 15.238], [-4.43, -3.498, 15.25], [-2.432, 2.426, 17.528], [-2.945, 5.098, 17.532], [-1.92, -0.234, 17.521], [-7.059, 1.545, 17.581], [-6.033, -3.785, 17.581], [-6.556, -1.11, 17.568], [-3.99, -2.009, 17.603], [-4.503, 0.652, 17.594], [-5.014, 3.311, 17.6], [-5.561, -2.288, 19.878], [-6.051, 0.359, 19.952], [-6.57, 3.011, 19.929], [-4.01, 2.122, 19.939], [-4.534, 4.78, 19.926], [-3.496, -0.548, 19.917], [-2.491, 6.556, 19.935], [-1.448, 1.236, 19.908], [-1.992, 3.897, 19.947]]}, "structure_relaxed_in_r2scan": {"lattice_angstrom": [[-1.538, 7.993, 0.0], [-6.153, -5.329, 0.0], [-2.331, -1.537, 38.645]], "species": ["Pt", "Pt", "Pt", "Nb", "Nb", "Nb", "Pt", "Pt", "Pt", "Nb", "Nb", "Pt", "Pt", "Pt", "Pt", "Pt", "Si", "Si", "Si", "Si", "Si", "Si", "Si", "C", "C", "C", "C", "C", "C", "C", "Si", "Si", "Si", "Si", "Si", "Si", "Si", "C", "C", "C", "C", "C", "C", "C", "Si", "Si", "Si", "Si", "Si", "Si", "Si", "C", "C", "C", "C", "C", "C", "C", "Si", "Si", "Si", "Si", "Si", "Si", "Si", "C", "C", "C", "C", "C", "C", "C", "Si", "Si", "Si", "Si", "Si", "Si", "Si", "C", "C", "C", "C", "C", "C", "C", "Si", "Si", "Si", "Si", "Si", "Si", "Si", "C", "C", "C", "C", "C", "C", "C", "Si", "Si", "Si", "Si", "Si", "Si", "Si", "C", "C", "C", "C", "C", "C", "C", "Si", "Si", "Si", "Si", "Si", "Si", "Si", "C", "C", "C", "C", "C", "C", "C", "Si", "Si", "Si", "Si", "Si", "Si", "Si", "C", "C", "C", "C", "C", "C", "C", "Si", "Si", "Si", "Si", "Si", "Si", "Si", "Pt", "Pt", "Pt", "Pt", "Pt", "Pt", "Nb", "Nb", "Si", "Nb", "Pt", "Nb", "Pt", "Nb", "Pt", "Pt", "Pt", "Pt", "Pt", "Pt", "Pt", "Nb", "Nb", "Nb", "Pt", "Pt", "Pt", "Pt", "Pt", "Pt", "Nb", "Nb", "Nb", "Pt", "Pt", "Pt"], "cartesian_positions_angstrom": [[-0.595, 2.465, -16.407], [-2.226, -1.936, -16.473], [-1.633, 7.798, -16.369], [-5.29, 1.556, -16.396], [-5.767, 4.238, -16.37], [-4.748, -1.085, -16.343], [-1.156, 5.139, -16.271], [-2.738, 0.701, -16.246], [-3.256, 3.34, -16.216], [-3.019, 5.252, -14.15], [-1.745, 2.556, -14.083], [-4.668, 2.776, -13.789], [-6.232, -0.042, -13.731], [-4.632, -2.524, -13.803], [-7.652, 2.675, -13.694], [-3.015, -0.085, -13.67], [-4.615, 0.913, -12.342], [-6.159, 3.681, -12.259], [-6.328, -1.876, -12.283], [-2.947, -1.94, -12.237], [-1.633, 6.2, -12.244], [-1.509, 0.946, -12.218], [-3.062, 3.622, -12.211], [-4.608, 0.892, -10.443], [-6.151, 3.567, -10.386], [-6.175, -1.782, -10.4], [-3.069, -1.796, -10.373], [-1.541, 6.214, -10.376], [-1.536, 0.871, -10.358], [-3.088, 3.55, -10.345], [-4.621, -0.892, -9.799], [-6.147, 1.777, -9.781], [-6.156, -3.551, -9.743], [-3.082, 1.767, -9.757], [-4.619, 4.436, -9.722], [-1.54, -0.899, -9.737], [-1.542, 4.438, -9.741], [-4.617, -0.889, -7.898], [-6.15, 1.775, -7.888], [-6.154, -3.554, -7.866], [-3.081, 1.77, -7.873], [-4.619, 4.437, -7.852], [-1.539, -0.895, -7.862], [-1.54, 4.439, -7.864], [-6.151, -0.002, -7.243], [-4.617, -2.661, -7.234], [-7.689, 2.66, -7.236], [-3.081, -0.005, -7.238], [-1.542, 2.66, -7.233], [-4.617, 2.659, -7.232], [-3.078, 5.325, -7.223], [-4.617, -2.662, -5.346], [-6.152, -0.0, -5.351], [-3.079, -0.004, -5.348], [-4.616, 2.662, -5.345], [0.002, -0.002, -5.348], [-1.541, 2.661, -5.346], [-3.077, 5.327, -5.34], [-6.154, -3.554, -4.715], [-1.537, 4.439, -4.714], [-4.616, -0.888, -4.713], [-6.153, 1.774, -4.714], [-1.539, -0.889, -4.714], [-3.078, 1.773, -4.714], [-4.617, 4.44, -4.714], [-6.153, -3.553, -2.831], [-1.538, 4.441, -2.831], [-4.615, -0.888, -2.831], [-6.153, 1.776, -2.831], [-1.538, -0.888, -2.831], [-3.077, 1.776, -2.831], [-4.615, 4.441, -2.831], [-1.538, 0.888, -2.204], [-3.077, 3.553, -2.204], [-6.153, -1.776, -2.204], [-1.538, 6.217, -2.204], [-3.077, -1.776, -2.204], [-4.615, 0.888, -2.204], [-6.153, 3.553, -2.204], [-1.538, 0.888, -0.317], [-3.077, 3.553, -0.317], [-6.153, -1.776, -0.317], [-1.538, 6.217, -0.317], [-3.077, -1.776, -0.317], [-4.615, 0.888, -0.317], [-6.153, 3.553, -0.317], [-4.615, -2.664, 0.314], [-6.153, 0.0, 0.314], [-3.077, 0.0, 0.314], [-4.615, 2.664, 0.314], [0.0, 0.0, 0.314], [-1.538, 2.664, 0.314], [-3.077, 5.329, 0.314], [-4.615, -2.664, 2.206], [-6.153, 0.0, 2.206], [-3.077, 0.0, 2.206], [-4.615, 2.664, 2.206], [0.0, 0.0, 2.206], [-1.538, 2.664, 2.206], [-3.077, 5.329, 2.206], [-1.538, 0.888, 2.831], [-3.077, 3.553, 2.831], [-6.153, -1.776, 2.831], [-1.538, 6.217, 2.831], [-3.077, -1.776, 2.831], [-4.615, 0.888, 2.831], [-6.153, 3.553, 2.831], [-1.539, 0.891, 4.71], [-3.075, 3.559, 4.718], [-6.153, -1.771, 4.717], [-1.538, 6.221, 4.712], [-3.082, -1.773, 4.717], [-4.616, 0.888, 4.713], [-6.153, 3.55, 4.717], [-6.153, -3.549, 5.341], [-1.534, 4.45, 5.35], [-4.618, -0.883, 5.36], [-6.151, 1.771, 5.35], [-1.54, -0.887, 5.337], [-3.079, 1.779, 5.338], [-4.618, 4.445, 5.349], [-3.083, 1.78, 7.21], [-1.539, -0.887, 7.21], [-6.157, -3.547, 7.219], [-4.624, 4.448, 7.23], [-1.532, 4.456, 7.241], [-6.146, 1.77, 7.241], [-4.617, -0.88, 7.263], [-1.554, 2.669, 7.836], [-7.691, 2.664, 7.835], [-4.609, 2.673, 7.866], [-3.086, 5.337, 7.861], [-3.059, 0.012, 7.863], [-4.626, -2.666, 7.886], [-6.151, 0.006, 7.914], [-1.578, 2.677, 9.704], [-7.691, 2.665, 9.701], [-3.093, 5.341, 9.737], [-4.608, 2.684, 9.749], [-3.034, 0.021, 9.747], [-4.646, -2.67, 9.793], [-6.147, 0.004, 9.903], [-6.228, -3.568, 10.343], [-4.532, -0.89, 10.418], [-4.616, 4.453, 10.441], [-3.088, 1.786, 10.442], [-1.599, 4.419, 10.406], [-1.504, -0.893, 10.42], [-6.15, 1.848, 10.427], [-0.966, 1.601, 12.532], [-3.76, -0.799, 12.672], [-2.548, 6.84, 12.736], [-3.742, 1.95, 12.81], [-1.874, 4.092, 12.726], [-4.481, 4.636, 12.826], [-6.088, 0.378, 12.811], [-6.449, 2.98, 12.982], [-5.382, -2.339, 13.345], [-2.901, 0.901, 15.218], [-5.438, 1.794, 15.117], [-2.422, -1.736, 15.222], [-1.43, 5.402, 15.158], [-3.439, 3.57, 15.258], [-0.913, 2.701, 15.239], [-0.373, 0.04, 15.238], [-4.989, -0.823, 15.245], [-4.434, -3.513, 15.271], [-2.421, 2.409, 17.571], [-2.933, 5.074, 17.528], [-1.908, -0.257, 17.575], [-7.052, 1.52, 17.593], [-6.034, -3.797, 17.602], [-6.551, -1.129, 17.592], [-3.993, -2.025, 17.609], [-4.502, 0.632, 17.601], [-5.02, 3.282, 17.586], [-5.529, -2.28, 19.907], [-6.023, 0.353, 19.962], [-6.541, 3.006, 19.914], [-3.991, 2.118, 19.953], [-4.512, 4.778, 19.904], [-3.465, -0.537, 19.924], [-2.465, 6.543, 19.946], [-1.42, 1.229, 19.963], [-1.971, 3.88, 19.98]]}}, {"contact_face": "(110)", "contact_strains_percent": [-3.3, -4.4], "area_angstrom2": 57.4, "formula": "C63Nb16Pt35Si70", "electron_barrier_eV": 1.34, "hole_barrier_eV": 1.57, "interface_energy_J_per_m2": 1.21, "rough_electron_barrier_at_the_opposite_face_eV": 0.67, "k_mesh": [4, 4, 1], "largest_force_eV_per_angstrom": 0.12, "relaxation_settled": true, "thickest_mixed_layer_angstrom": 0.0, "contact_atoms": 51, "contact_atoms_over_3.6_angstrom_from_the_semiconductors": 35, "structure_from_the_learned_potential": {"lattice_angstrom": [[-1.538, 7.993, 0.0], [-6.153, -5.329, 0.0], [1.153, 4.882, 38.697]], "species": ["Nb", "Nb", "Pt", "Pt", "Pt", "Nb", "Pt", "Pt", "Nb", "Nb", "Pt", "Pt", "Pt", "Pt", "Pt", "Si", "Si", "Si", "Si", "Si", "Si", "Si", "C", "C", "C", "C", "C", "C", "C", "Si", "Si", "Si", "Si", "Si", "Si", "Si", "C", "C", "C", "C", "C", "C", "C", "Si", "Si", "Si", "Si", "Si", "Si", "Si", "C", "C", "C", "C", "C", "C", "C", "Si", "Si", "Si", "Si", "Si", "Si", "Si", "C", "C", "C", "C", "C", "C", "C", "Si", "Si", "Si", "Si", "Si", "Si", "Si", "C", "C", "C", "C", "C", "C", "C", "Si", "Si", "Si", "Si", "Si", "Si", "Si", "C", "C", "C", "C", "C", "C", "C", "Si", "Si", "Si", "Si", "Si", "Si", "Si", "C", "C", "C", "C", "C", "C", "C", "Si", "Si", "Si", "Si", "Si", "Si", "Si", "C", "C", "C", "C", "C", "C", "C", "Si", "Si", "Si", "Si", "Si", "Si", "Si", "C", "C", "C", "C", "C", "C", "C", "Si", "Si", "Si", "Si", "Si", "Si", "Si", "Pt", "Pt", "Pt", "Pt", "Pt", "Pt", "Pt", "Nb", "Nb", "Nb", "Pt", "Pt", "Pt", "Pt", "Pt", "Pt", "Nb", "Nb", "Pt", "Pt", "Pt", "Nb", "Nb", "Nb", "Pt", "Pt", "Pt", "Pt", "Pt", "Pt", "Nb", "Nb", "Nb", "Pt", "Pt", "Pt"], "cartesian_positions_angstrom": [[-1.352, 1.702, -16.058], [-5.799, 0.878, -16.499], [-2.155, 6.729, -16.047], [-5.614, -1.748, -16.334], [-3.727, 2.832, -16.074], [-4.521, 5.38, -16.037], [-6.445, 3.529, -16.429], [-3.323, 0.01, -16.039], [-1.618, 4.505, -14.386], [-5.863, -3.458, -14.014], [-4.553, 3.953, -13.67], [-1.69, -0.781, -13.651], [-4.861, -0.736, -13.768], [-2.793, 1.809, -13.657], [-6.356, 1.746, -13.771], [-3.266, -1.975, -12.459], [-4.589, 1.059, -12.324], [-1.709, 6.097, -12.295], [-2.761, 3.649, -12.204], [-6.311, -1.778, -12.231], [-1.247, 0.965, -12.174], [-6.276, 3.52, -12.125], [-3.112, -1.813, -10.508], [-4.613, 0.912, -10.442], [-1.546, 6.199, -10.417], [-3.046, 3.566, -10.363], [-6.162, -1.759, -10.358], [-1.515, 0.894, -10.346], [-6.159, 3.54, -10.302], [-4.604, -0.883, -9.804], [-1.565, -0.911, -9.804], [-4.607, 4.446, -9.76], [-3.07, 1.781, -9.761], [-6.159, 1.754, -9.748], [-1.529, 4.45, -9.702], [-6.152, -3.537, -9.689], [-4.606, -0.886, -7.906], [-1.551, -0.899, -7.907], [-4.611, 4.446, -7.88], [-3.08, 1.778, -7.882], [-6.158, 1.762, -7.874], [-1.537, 4.446, -7.845], [-6.155, -3.547, -7.837], [-3.076, -0.001, -7.244], [-4.619, 2.665, -7.236], [-0.009, -0.01, -7.237], [-4.608, -2.657, -7.23], [-6.143, -0.006, -7.226], [-3.08, 5.332, -7.225], [-1.545, 2.665, -7.215], [-4.613, -2.662, -5.346], [-6.149, -0.002, -5.344], [-3.078, -0.001, -5.354], [-4.618, 2.666, -5.35], [-0.004, -0.005, -5.351], [-1.544, 2.665, -5.338], [-3.078, 5.332, -5.343], [-6.154, -3.554, -4.717], [-1.538, 4.442, -4.713], [-4.613, -0.888, -4.713], [-6.154, 1.775, -4.716], [-1.541, -0.887, -4.714], [-3.08, 1.774, -4.715], [-4.615, 4.442, -4.714], [-6.153, -3.553, -2.831], [-1.538, 4.441, -2.831], [-4.615, -0.888, -2.831], [-6.153, 1.776, -2.831], [-1.538, -0.888, -2.831], [-3.077, 1.776, -2.831], [-4.615, 4.441, -2.831], [-1.538, 0.888, -2.204], [-3.077, 3.553, -2.204], [-6.153, -1.776, -2.204], [-1.538, 6.217, -2.204], [-3.077, -1.776, -2.204], [-4.615, 0.888, -2.204], [-6.153, 3.553, -2.204], [-1.538, 0.888, -0.317], [-3.077, 3.553, -0.317], [-6.153, -1.776, -0.317], [-1.538, 6.217, -0.317], [-3.077, -1.776, -0.317], [-4.615, 0.888, -0.317], [-6.153, 3.553, -0.317], [-4.615, -2.664, 0.314], [-6.153, 0.0, 0.314], [-3.077, 0.0, 0.314], [-4.615, 2.664, 0.314], [0.0, 0.0, 0.314], [-1.538, 2.664, 0.314], [-3.077, 5.329, 0.314], [-4.615, -2.664, 2.206], [-6.153, 0.0, 2.206], [-3.077, 0.0, 2.206], [-4.615, 2.664, 2.206], [0.0, 0.0, 2.206], [-1.538, 2.664, 2.206], [-3.077, 5.329, 2.206], [-1.538, 0.888, 2.831], [-3.077, 3.553, 2.831], [-6.153, -1.776, 2.831], [-1.538, 6.217, 2.831], [-3.077, -1.776, 2.831], [-4.615, 0.888, 2.831], [-6.153, 3.553, 2.831], [-1.532, 0.893, 4.723], [-3.084, 3.557, 4.72], [-6.153, -1.779, 4.723], [-1.537, 6.216, 4.715], [-3.077, -1.775, 4.721], [-4.616, 0.883, 4.722], [-6.152, 3.555, 4.723], [-6.145, -3.551, 5.361], [-1.541, 4.439, 5.34], [-4.616, -0.897, 5.354], [-6.155, 1.777, 5.341], [-1.534, -0.888, 5.34], [-3.076, 1.779, 5.337], [-4.622, 4.449, 5.356], [-3.075, 1.782, 7.213], [-1.542, 4.436, 7.222], [-1.535, -0.887, 7.224], [-6.158, 1.782, 7.225], [-4.62, -0.898, 7.256], [-4.625, 4.457, 7.261], [-6.142, -3.551, 7.271], [-3.073, 0.008, 7.83], [-1.54, 2.663, 7.864], [-4.613, 2.667, 7.842], [-3.066, 5.332, 7.861], [-6.168, 0.008, 7.841], [-1.543, 7.986, 7.879], [-4.618, -2.662, 7.932], [-4.607, 2.668, 9.716], [-1.541, 2.652, 9.752], [-3.074, 0.019, 9.7], [-3.045, 5.321, 9.751], [-6.177, 0.024, 9.719], [-1.559, 7.965, 9.789], [-4.624, -2.666, 9.959], [-1.59, -0.903, 10.406], [-1.507, 4.408, 10.434], [-6.122, 1.796, 10.408], [-3.09, 1.781, 10.398], [-4.618, -0.79, 10.363], [-4.538, 4.405, 10.443], [-6.235, -3.612, 10.493], [-1.052, 3.884, 12.727], [-2.399, -0.742, 12.653], [-5.755, 2.778, 12.584], [-5.095, 0.167, 12.525], [-3.65, 4.582, 12.715], [-3.03, 1.953, 12.724], [-0.473, 1.192, 12.867], [-4.589, -2.469, 12.627], [-1.507, 6.394, 13.25], [-4.812, 1.628, 14.928], [-4.363, -1.059, 14.869], [-5.428, 4.288, 14.9], [-2.758, 3.404, 15.183], [-2.247, 0.74, 15.182], [-6.838, -0.138, 15.572], [-7.367, 2.501, 15.563], [-6.377, -2.818, 15.512], [-3.343, 6.051, 15.284], [-4.786, 2.998, 17.283], [-6.262, -1.437, 17.993], [-1.681, -0.525, 17.702], [-3.746, -2.308, 17.366], [-6.79, 1.252, 17.947], [-2.214, 2.135, 17.697], [-4.283, 0.37, 17.276], [-5.754, -4.073, 17.98], [-2.708, 4.803, 17.701], [-6.729, 2.658, 20.478], [-2.212, 3.515, 20.218], [-3.705, -0.929, 19.722], [-5.753, -2.706, 20.264], [-2.663, 6.211, 20.141], [-4.231, 1.74, 19.858], [-6.222, -0.038, 20.386], [-1.663, 0.892, 20.226], [-4.767, 4.414, 19.764]]}, "structure_relaxed_in_r2scan": {"lattice_angstrom": [[-1.538, 7.993, 0.0], [-6.153, -5.329, 0.0], [1.443, 5.012, 38.765]], "species": ["Nb", "Nb", "Pt", "Pt", "Pt", "Nb", "Pt", "Pt", "Nb", "Nb", "Pt", "Pt", "Pt", "Pt", "Pt", "Si", "Si", "Si", "Si", "Si", "Si", "Si", "C", "C", "C", "C", "C", "C", "C", "Si", "Si", "Si", "Si", "Si", "Si", "Si", "C", "C", "C", "C", "C", "C", "C", "Si", "Si", "Si", "Si", "Si", "Si", "Si", "C", "C", "C", "C", "C", "C", "C", "Si", "Si", "Si", "Si", "Si", "Si", "Si", "C", "C", "C", "C", "C", "C", "C", "Si", "Si", "Si", "Si", "Si", "Si", "Si", "C", "C", "C", "C", "C", "C", "C", "Si", "Si", "Si", "Si", "Si", "Si", "Si", "C", "C", "C", "C", "C", "C", "C", "Si", "Si", "Si", "Si", "Si", "Si", "Si", "C", "C", "C", "C", "C", "C", "C", "Si", "Si", "Si", "Si", "Si", "Si", "Si", "C", "C", "C", "C", "C", "C", "C", "Si", "Si", "Si", "Si", "Si", "Si", "Si", "C", "C", "C", "C", "C", "C", "C", "Si", "Si", "Si", "Si", "Si", "Si", "Si", "Pt", "Pt", "Pt", "Pt", "Pt", "Pt", "Pt", "Nb", "Nb", "Nb", "Pt", "Pt", "Pt", "Pt", "Pt", "Pt", "Nb", "Nb", "Pt", "Pt", "Pt", "Nb", "Nb", "Nb", "Pt", "Pt", "Pt", "Pt", "Pt", "Pt", "Nb", "Nb", "Nb", "Pt", "Pt", "Pt"], "cartesian_positions_angstrom": [[-1.464, 1.643, -16.075], [-5.871, 0.776, -16.511], [-2.268, 6.665, -16.016], [-5.692, -1.847, -16.4], [-3.921, 2.709, -15.992], [-4.659, 5.263, -16.126], [-6.589, 3.424, -16.543], [-3.417, -0.11, -15.972], [-1.668, 4.532, -14.407], [-5.878, -3.568, -14.055], [-4.448, 4.167, -13.651], [-1.724, -0.808, -13.594], [-5.052, -0.759, -13.748], [-2.838, 1.78, -13.662], [-6.286, 1.815, -13.771], [-3.347, -1.874, -12.396], [-4.59, 1.005, -12.316], [-1.651, 6.13, -12.342], [-2.731, 3.569, -12.192], [-6.349, -1.885, -12.2], [-1.285, 0.955, -12.183], [-6.172, 3.61, -12.153], [-3.126, -1.795, -10.457], [-4.618, 0.905, -10.421], [-1.547, 6.196, -10.428], [-3.043, 3.561, -10.349], [-6.167, -1.777, -10.334], [-1.511, 0.89, -10.342], [-6.151, 3.548, -10.312], [-4.618, -0.884, -9.786], [-1.561, -0.91, -9.811], [-4.606, 4.449, -9.762], [-3.068, 1.776, -9.763], [-6.164, 1.762, -9.768], [-1.53, 4.448, -9.711], [-6.146, -3.551, -9.693], [-4.614, -0.885, -7.884], [-1.551, -0.904, -7.9], [-4.609, 4.444, -7.871], [-3.082, 1.775, -7.874], [-6.157, 1.766, -7.877], [-1.534, 4.444, -7.843], [-6.151, -3.552, -7.833], [-3.077, -0.003, -7.247], [-4.619, 2.664, -7.242], [-0.009, -0.014, -7.246], [-4.607, -2.659, -7.231], [-6.147, -0.001, -7.229], [-3.077, 5.329, -7.23], [-1.543, 2.662, -7.224], [-4.614, -2.664, -5.341], [-6.151, -0.002, -5.34], [-3.077, -0.002, -5.35], [-4.618, 2.663, -5.347], [-0.005, -0.01, -5.351], [-1.542, 2.662, -5.337], [-3.079, 5.329, -5.34], [-6.154, -3.558, -4.72], [-1.539, 4.44, -4.716], [-4.614, -0.888, -4.715], [-6.154, 1.775, -4.718], [-1.542, -0.89, -4.716], [-3.08, 1.774, -4.717], [-4.616, 4.44, -4.716], [-6.153, -3.553, -2.831], [-1.538, 4.441, -2.831], [-4.615, -0.888, -2.831], [-6.153, 1.776, -2.831], [-1.538, -0.888, -2.831], [-3.077, 1.776, -2.831], [-4.615, 4.441, -2.831], [-1.538, 0.888, -2.204], [-3.077, 3.553, -2.204], [-6.153, -1.776, -2.204], [-1.538, 6.217, -2.204], [-3.077, -1.776, -2.204], [-4.615, 0.888, -2.204], [-6.153, 3.553, -2.204], [-1.538, 0.888, -0.317], [-3.077, 3.553, -0.317], [-6.153, -1.776, -0.317], [-1.538, 6.217, -0.317], [-3.077, -1.776, -0.317], [-4.615, 0.888, -0.317], [-6.153, 3.553, -0.317], [-4.615, -2.664, 0.314], [-6.153, 0.0, 0.314], [-3.077, 0.0, 0.314], [-4.615, 2.664, 0.314], [0.0, 0.0, 0.314], [-1.538, 2.664, 0.314], [-3.077, 5.329, 0.314], [-4.615, -2.664, 2.206], [-6.153, 0.0, 2.206], [-3.077, 0.0, 2.206], [-4.615, 2.664, 2.206], [0.0, 0.0, 2.206], [-1.538, 2.664, 2.206], [-3.077, 5.329, 2.206], [-1.538, 0.888, 2.831], [-3.077, 3.553, 2.831], [-6.153, -1.776, 2.831], [-1.538, 6.217, 2.831], [-3.077, -1.776, 2.831], [-4.615, 0.888, 2.831], [-6.153, 3.553, 2.831], [-1.533, 0.891, 4.716], [-3.082, 3.556, 4.714], [-6.152, -1.78, 4.717], [-1.537, 6.217, 4.71], [-3.077, -1.776, 4.715], [-4.616, 0.885, 4.716], [-6.153, 3.557, 4.715], [-6.146, -3.553, 5.36], [-1.54, 4.438, 5.339], [-4.616, -0.896, 5.351], [-6.155, 1.78, 5.342], [-1.535, -0.888, 5.343], [-3.076, 1.778, 5.336], [-4.621, 4.448, 5.355], [-3.074, 1.782, 7.204], [-1.539, 4.437, 7.214], [-1.533, -0.892, 7.22], [-6.157, 1.782, 7.217], [-4.62, -0.9, 7.245], [-4.623, 4.454, 7.254], [-6.142, -3.552, 7.264], [-3.073, 0.007, 7.831], [-1.54, 2.662, 7.862], [-4.612, 2.666, 7.846], [-3.064, 5.326, 7.87], [-6.164, 0.009, 7.843], [-1.542, 7.982, 7.882], [-4.617, -2.664, 7.934], [-4.603, 2.668, 9.708], [-1.541, 2.645, 9.737], [-3.079, 0.018, 9.693], [-3.046, 5.318, 9.757], [-6.179, 0.016, 9.715], [-1.556, 7.956, 9.786], [-4.622, -2.665, 9.948], [-1.596, -0.907, 10.405], [-1.507, 4.398, 10.431], [-6.114, 1.79, 10.404], [-3.091, 1.78, 10.395], [-4.617, -0.793, 10.368], [-4.541, 4.402, 10.457], [-6.236, -3.621, 10.487], [-1.115, 3.926, 12.728], [-2.402, -0.75, 12.636], [-5.814, 2.741, 12.599], [-5.113, 0.149, 12.515], [-3.723, 4.527, 12.729], [-3.071, 1.927, 12.74], [-0.532, 1.212, 12.842], [-4.643, -2.483, 12.632], [-1.551, 6.396, 13.36], [-4.828, 1.615, 14.946], [-4.39, -1.077, 14.844], [-5.463, 4.286, 14.888], [-2.752, 3.401, 15.171], [-2.234, 0.736, 15.174], [-6.834, -0.154, 15.699], [-7.357, 2.511, 15.694], [-6.386, -2.82, 15.675], [-3.373, 6.046, 15.334], [-4.757, 3.006, 17.251], [-6.189, -1.432, 18.118], [-1.612, -0.524, 17.746], [-3.69, -2.305, 17.351], [-6.718, 1.248, 18.062], [-2.14, 2.128, 17.697], [-4.25, 0.348, 17.242], [-5.672, -4.074, 18.119], [-2.652, 4.795, 17.739], [-6.522, 2.694, 20.557], [-1.982, 3.565, 20.261], [-3.514, -0.876, 19.695], [-5.508, -2.659, 20.374], [-2.514, 6.229, 20.252], [-4.03, 1.79, 19.78], [-5.981, 0.016, 20.461], [-1.443, 0.93, 20.316], [-4.576, 4.45, 19.78]]}}], "notes_on_the_results": {"notes": ["the search could add or remove atoms at the chemical potentials given, as if from a reservoir, and the interface energy includes what that gained; had the two crystals been their only source, with pure elements left over, the same cells would give 2.26 J/m², or less if those elements reacted in turn"]}, "run_times": ["structure search with the learned potential PET-MAD, 7 runs (127 to 198 atoms): 569 to 1,550 s each on 16 vCPUs (AMD EPYC, Intel Xeon).", "r²SCAN relaxation in our DFT code, 4 runs (184 to 198 atoms): 185 to 1,100 s each on 16 vCPUs (AMD EPYC, Intel Xeon).", "r²SCAN single point in our DFT code (190 atoms): 714 s on 16 vCPUs (AMD EPYC).", "r²SCAN single point in our DFT code, 3 runs (184 to 198 atoms): 227 to 249 s each on 16 vCPUs (AMD EPYC)."]}